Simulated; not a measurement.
{"formula": "C23H22BrN3O3", "space_group": "P1", "property": "band gap", "method": {"name": "HSE06, without phonons or spin–orbit coupling, but for the values that name the coupling", "program": "dft", "known_error": "In our tests on crystals of molecules or rare-gas atoms, HSE06's gap was 2 to 4.6 eV narrower than our G₀W₀'s and 3.8 narrower than one measured band gap, though 0.3 above one edge of absorption."}, "notes": ["Coordinates of k are in the reciprocal axes of the conventional cell."], "values": {"band_gap_eV": 4.38, "gap_type": "indirect, but nearly direct", "valence_top_at": "zone-boundary point k = (0.5, 0, 0)", "conduction_bottom_at": "zone-boundary point k = (0, 0.5, 0.5)", "least_direct_gap_eV": 4.4, "least_direct_gap_at": "zone-boundary point k = (0.5, 0, 0)", "band_gap_with_spin_orbit_eV": 4.38}, "structure": {"cell": {"a": 5.558, "b": 7.831, "c": 11.921, "alpha": 80.82, "beta": 88.17, "gamma": 74.05}, "sites": [["C", "1a", 0, 0, 0], ["C", "1a", -0.0006, 0.8135, 0.9855], ["C", "1a", 0.0281, 0.2303, 0.7544], ["C", "1a", 0.0769, 0.2363, 0.6393], ["C", "1a", 0.0619, 0.9356, 0.3242], ["C", "1a", 0.0795, 0.3196, 0.1263], ["C", "1a", 0.1279, 0.9477, 0.2097], ["C", "1a", 0.1514, 0.5911, 0.8563], ["C", "1a", 0.2417, 0.4437, 0.2654], ["C", "1a", 0.2344, 0.8429, 0.4099], ["C", "1a", 0.3338, 0.5696, 0.7758], ["C", "1a", 0.3738, 0.8638, 0.1829], ["C", "1a", 0.4217, 0.288, 0.3378], ["C", "1a", 0.4479, 0.71, 0.7796], ["C", "1a", 0.4766, 0.7602, 0.3797], ["C", "1a", 0.549, 0.7692, 0.2671], ["C", "1a", 0.7016, 0.0894, 0.7343], ["C", "1a", 0.7527, 0.0928, 0.619], ["C", "1a", 0.7912, 0.1438, 0.9281], ["C", "1a", 0.8385, 0.1584, 0.8026], ["C", "1a", 0.8605, 0.2538, 0.097], ["C", "1a", 0.9388, 0.1679, 0.5712], ["C", "1a", 0.9336, 0.0434, 0.1191], ["H", "1a", 0.0184, 0.5168, 0.8868], ["H", "1a", 0.139, 0.2784, 0.8088], ["H", "1a", 0.1506, 0.5494, 0.3144], ["H", "1a", 0.1773, 0.0258, 0.9723], ["H", "1a", 0.2238, 0.2936, 0.6023], ["H", "1a", 0.1797, 0.8328, 0.4982], ["H", "1a", 0.3306, 0.2398, 0.4139], ["H", "1a", 0.3331, 0.501, 0.1925], ["H", "1a", 0.3833, 0.4675, 0.7218], ["H", "1a", 0.4348, 0.8669, 0.0955], ["H", "1a", 0.4904, 0.1765, 0.2901], ["H", "1a", 0.5805, 0.3302, 0.3637], ["H", "1a", 0.5537, 0.0338, 0.772], ["H", "1a", 0.6026, 0.7382, 0.73], ["H", "1a", 0.614, 0.1078, 0.9456], ["H", "1a", 0.6449, 0.0385, 0.5666], ["H", "1a", 0.7364, 0.7014, 0.2435], ["H", "1a", 0.7034, 0.3072, 0.1502], ["H", "1a", 0.624, 0.3952, 0.9655], ["H", "1a", 0.7605, 0.0069, 0.143], ["H", "1a", 0.8709, 0.9973, 0.3473], ["H", "1a", 0.9748, 0.1754, 0.4809], ["O", "1a", 0.0392, 0.386, 0.2242], ["O", "1a", 0.2697, 0.3068, 0.0718], ["O", "1a", 0.8636, 0.7304, 0.0358], ["N", "1a", 0.1614, 0.7386, 0.9024], ["N", "1a", 0.3439, 0.8128, 0.8552], ["N", "1a", 0.7949, 0.3049, 0.9758], ["Br", "1a", 0.7107, 0.6216, 0.4948]], "relaxed_in": "r²SCAN+rVV10", "starting_structure": "a measured one from the Crystallography Open Database"}, "ground_state": {"method": "r²SCAN+rVV10", "program": "dft", "energy_above_hull_meV_per_atom": 233, "band_gap_eV": 3.3, "magnetic_order": "none"}, "notes_on_the_results": {"notes": ["Spin–orbit coupling doesn't change the gap in r²SCAN on this structure, and so is taken not to change HSE06's.", "The remaining notes are on the crystal's structure and ground state.", "Its volume ends 6% smaller than in the measured structure from which it began. The calculation leaves out thermal and zero-point expansion."]}, "run_times": {"this_property": ["HSE06 single point with band energies (52 atoms, 16 k-points, bands at 4 k-points): 24 s on 16 vCPUs (AMD EPYC).", "r²SCAN single point, 2 runs (52 atoms): 12 s (24 k-points) and 22 s (100 k-points) on 16 vCPUs.", "r²SCAN single point with band energies, 3 runs (52 atoms, 24 k-points): from 12 s (bands at 15 k-points) to 23 s (bands at 111 k-points) on 16 vCPUs (AMD EPYC), summing to 57 s.", "r²SCAN+SOC single point with band energies (52 atoms, 24 k-points, with a search for the band edges over many further k-points): 82 s on 16 vCPUs (AMD EPYC).", "Together these used 53 vCPU-minutes.", "Of these, the runs added for a study of the band edges with spin–orbit coupling (methods run: r²SCAN, r²SCAN+SOC) used 46 vCPU-minutes.", "A calculation may also rest on runs that weren't added for it."]}}